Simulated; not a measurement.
{"material": "ScGa on GaAs(001)", "family": "metallic compounds on III–V and II–VI semiconductors", "design": {"semiconductor": "GaAs", "face": "(001)", "contact": "ScGa"}, "name": "ScGa on GaAs(001)", "semiconductor": "GaAs", "semiconductor_face": "(001)", "contact": "ScGa", "contact_structure": "relaxed from COD 2310243", "contact_space_group": "Cmcm", "spin": "none, so any magnetic order is left out", "terminating_element": null, "segregated_element": null, "method": "Periodic cells of alternating semiconductor and contact, each with two interfaces and its own orientation of the contact, which takes the strain. The learned potential PET-MAD chose each cell's endings and arrangement. Our DFT code then relaxed all but the semiconductor's middle in r²SCAN (PAW, 480 eV). A barrier joins r²SCAN's Fermi level to the bulk's HSE06 band edges through the electrostatic potential in that middle, with spin–orbit coupling in the valence edge. It and the interface energy are means of the cell's two interfaces. The interface energy is against the bulk semiconductor and the strained contact, whose strain energy is the learned potential's, at the chemical potentials given, which are in the middle of any range that is left free, and against the pure element for any added atoms. That with no reservoir has each cell at the potentials that favour it least, of those that the two crystals allow. A relaxation has settled once its forces are under 0.12 eV/Å and the next step promises under 0.03 eV, or once they are under 0.35 eV/Å and two steps have gained under 0.03 eV.", "check_against_measurements": {"summary": "This method failed its comparison with measurements on such contacts. Against 47 published barriers of cleanly laid contacts on III–V crystals, nearly all pure metals and two on an antimony-covered face, it was 0.30 eV off (root mean square), and 0.19 eV too low on average. The difference between two contacts on one crystal was 0.22 eV off, which is worse than the 0.17 eV of predicting none, though the difference between two semiconductors under one metal did beat that. These compounds, the ordered alloys and interface energies are unchecked. So these values are this method's, and aren't known to be a real contact's.", "properties": {}}, "notes": ["arsenic's chemical potential is against its layers as r²SCAN relaxed them, which lie much further apart than in grey arsenic", "every interface is clean and at 0 K; the search lets the outer 3 to 4 Å of each crystal mix, which for a reactive metal can take up most or all of the contact, as that may be only 11 Å thick", "the search is short and can miss the lowest arrangement, and the barriers have no image lowering or band bending", "the k-mesh is shifted to leave out the zone's centre, so states at a band's very edge aren't sampled; a negative barrier means that the Fermi level lies in the band, and its size is rough", "VASP supplied the band edges' small steps from the k-mesh to the true extrema, and the spin–orbit shift"], "caution": "Some of these results are doubtful; see the notes after them.", "electron_barrier_eV": 0.37, "hole_barrier_eV": 0.85, "hse06_band_gap_eV": 1.23, "interface_energy_J_per_m2": -0.43, "interface_energy_with_no_reservoir_J_per_m2": 0.33, "values_are": "means over the cells", "cells_without_a_result": 0, "barrier_standard_error_eV": 0.18, "barrier_standard_error_is": "from the difference between a cell's two interfaces", "chemical_potentials_against_the_elements_eV": {"Ga": -0.45, "As": -0.45, "Sc": -0.95}, "cells": [{"contact_face": "(010)", "contact_strains_percent": [3.6, -0.9], "area_angstrom2": 80.4, "formula": "As46Ga60Sc33", "electron_barrier_eV": 0.36, "hole_barrier_eV": 0.87, "interface_energy_J_per_m2": -0.57, "rough_electron_barriers_at_the_semiconductors_upper_and_lower_faces_from_the_field_in_its_middle_eV": [0.53, 0.18], "k_mesh": [4, 4, 1], "largest_force_eV_per_angstrom": 0.072, "relaxation_settled": true, "thickest_mixed_layer_angstrom": 2.4, "contact_atoms": 53, "contact_atoms_over_3.6_angstrom_from_the_semiconductors": 30, "structure_from_the_learned_potential": {"lattice_angstrom": [[4.01, 8.019, 0.0], [-8.019, 4.01, 0.0], [1.612, -1.122, 38.06]], "species": ["Ga", "Ga", "Ga", "Ga", "Ga", "Sc", "Sc", "Sc", "Sc", "Sc", "Sc", "Sc", "Sc", "Sc", "Sc", "As", "As", "As", "As", "As", "Sc", "Ga", "Sc", "Ga", "Ga", "Ga", "Ga", "As", "As", "As", "As", "As", "Ga", "Ga", "Ga", "Ga", "Ga", "As", "As", "As", "As", "As", "Ga", "Ga", "Ga", "Ga", "Ga", "As", "As", "As", "As", "As", "Ga", "Ga", "Ga", "Ga", "Ga", "As", "As", "As", "As", "As", "Ga", "Ga", "Ga", "Ga", "Ga", "As", "As", "As", "As", "As", "Ga", "Ga", "Ga", "Ga", "Ga", "As", "As", "As", "As", "As", "Ga", "Ga", "Ga", "Ga", "Ga", "As", "As", "As", "As", "As", "Ga", "Ga", "Ga", "Ga", "Ga", "Sc", "As", "As", "As", "As", "As", "Sc", "As", "Sc", "Sc", "Sc", "Sc", "Sc", "Sc", "Sc", "Sc", "Sc", "Ga", "Ga", "Ga", "Ga", "Ga", "Ga", "Ga", "Ga", "Ga", "Ga", "Sc", "Sc", "Sc", "Sc", "Sc", "Sc", "Sc", "Sc", "Sc", "Sc", "Ga", "Ga", "Ga", "Ga", "Ga"], "cartesian_positions_angstrom": [[-1.966, 9.184, -15.704], [0.44, 5.988, -15.689], [-5.155, 6.782, -15.685], [-0.348, 0.361, -15.682], [-2.759, 3.595, -15.674], [0.854, 8.796, -15.18], [0.033, 3.178, -15.165], [-5.554, 3.981, -15.156], [-4.775, 9.588, -15.126], [-2.359, 6.394, -15.067], [-1.966, 9.307, -12.887], [-5.316, 6.743, -12.83], [0.472, 5.868, -12.813], [-0.311, 0.414, -12.812], [-2.705, 3.541, -12.779], [0.903, 8.756, -12.536], [-0.003, 3.145, -12.471], [-5.497, 3.988, -12.469], [-4.776, 9.587, -12.371], [-2.243, 6.523, -12.2], [-0.418, 7.851, -10.37], [-1.484, 10.387, -10.297], [-3.805, 8.22, -10.266], [1.51, 5.858, -10.173], [-5.537, 6.02, -10.115], [-2.882, 2.054, -9.868], [-2.91, 5.773, -9.7], [1.981, 7.978, -8.732], [-5.98, 4.098, -8.627], [-5.953, 8.042, -8.552], [-1.958, 3.888, -8.581], [-2.017, 7.877, -8.313], [-8.012, 4.036, -7.215], [-4.006, 3.989, -7.122], [0.034, 4.008, -7.112], [0.126, 7.991, -7.057], [-4.054, 8.056, -6.949], [-4.009, 1.998, -5.688], [-4.021, 5.984, -5.669], [-4.012, 10.11, -5.681], [-0.001, 1.991, -5.726], [0.015, 5.986, -5.676], [2.005, 6.015, -4.253], [-2.005, 2.005, -4.253], [-2.005, 6.015, -4.253], [-2.005, 10.024, -4.253], [-6.015, 6.015, -4.253], [2.005, 8.019, -2.835], [-2.005, 4.01, -2.835], [-2.005, 8.019, -2.835], [-6.015, 4.01, -2.835], [2.005, 4.01, -2.835], [-4.01, 8.019, -1.418], [4.01, 8.019, -1.418], [0.0, 4.01, -1.418], [0.0, 8.019, -1.418], [-4.01, 4.01, -1.418], [-4.01, 10.024, 0.0], [0.0, 2.005, 0.0], [0.0, 6.015, 0.0], [-4.01, 2.005, 0.0], [-4.01, 6.015, 0.0], [-2.005, 6.015, 1.418], [-2.005, 10.024, 1.418], [-6.015, 6.015, 1.418], [2.005, 6.015, 1.418], [-2.005, 2.005, 1.418], [-2.005, 8.019, 2.835], [-6.015, 4.01, 2.835], [2.005, 4.01, 2.835], [2.005, 8.019, 2.835], [-2.005, 4.01, 2.835], [0.0, 4.01, 4.253], [0.0, 8.019, 4.253], [-4.01, 4.01, 4.253], [-4.01, 8.019, 4.253], [0.0, 0.0, 4.253], [0.03, 6.022, 5.671], [-3.934, 1.992, 5.672], [-4.033, 6.025, 5.7], [-4.116, 10.019, 5.674], [0.022, 2.005, 5.678], [-2.028, 10.059, 6.884], [-1.98, 5.998, 7.027], [-6.034, 6.068, 7.145], [-1.914, 1.931, 7.163], [1.923, 6.056, 7.239], [-6.08, 3.922, 8.397], [-1.939, 8.118, 8.398], [-1.944, 4.009, 8.527], [1.94, 4.034, 8.654], [2.112, 8.036, 8.798], [-4.065, 3.42, 9.661], [0.039, 8.844, 9.918], [-3.78, 11.031, 9.944], [-4.034, 8.491, 9.995], [0.012, 4.345, 10.218], [-2.127, 6.296, 10.257], [-4.673, 5.609, 10.716], [-0.414, 7.948, 12.233], [-1.137, 2.425, 12.322], [-2.783, 11.328, 12.39], [2.159, 4.835, 12.485], [-3.941, 2.864, 12.558], [-3.256, 5.683, 12.68], [2.47, 7.67, 12.701], [-3.178, 8.558, 12.743], [-6.462, 6.065, 12.733], [-0.506, 5.141, 12.812], [-0.341, 8.084, 15.037], [-1.152, 2.45, 15.065], [-2.749, 11.28, 15.083], [2.078, 4.864, 15.146], [-3.575, 5.667, 15.23], [-3.956, 2.844, 15.594], [2.451, 7.683, 15.612], [-6.362, 6.058, 15.656], [-3.134, 8.476, 15.66], [-0.737, 5.274, 15.664], [-1.532, 9.672, 17.261], [0.048, 0.855, 17.262], [-2.348, 4.039, 17.265], [-4.761, 7.276, 17.305], [0.861, 6.486, 17.273], [-5.17, 4.44, 17.877], [0.448, 3.662, 17.88], [-1.932, 6.87, 17.875], [-4.348, 10.094, 17.87], [1.259, 9.274, 17.862], [-1.551, 9.665, 20.138], [0.058, 0.853, 20.146], [-2.345, 4.059, 20.145], [-4.756, 7.263, 20.154], [0.856, 6.465, 20.146], [-5.153, 4.452, 20.739], [0.447, 3.67, 20.747], [-1.946, 6.857, 20.741], [-4.346, 10.064, 20.741], [1.261, 9.276, 20.735]]}, "structure_relaxed_in_r2scan": {"lattice_angstrom": [[4.01, 8.019, 0.0], [-8.019, 4.01, 0.0], [1.672, -1.068, 37.998]], "species": ["Ga", "Ga", "Ga", "Ga", "Ga", "Sc", "Sc", "Sc", "Sc", "Sc", "Sc", "Sc", "Sc", "Sc", "Sc", "As", "As", "As", "As", "As", "Sc", "Ga", "Sc", "Ga", "Ga", "Ga", "Ga", "As", "As", "As", "As", "As", "Ga", "Ga", "Ga", "Ga", "Ga", "As", "As", "As", "As", "As", "Ga", "Ga", "Ga", "Ga", "Ga", "As", "As", "As", "As", "As", "Ga", "Ga", "Ga", "Ga", "Ga", "As", "As", "As", "As", "As", "Ga", "Ga", "Ga", "Ga", "Ga", "As", "As", "As", "As", "As", "Ga", "Ga", "Ga", "Ga", "Ga", "As", "As", "As", "As", "As", "Ga", "Ga", "Ga", "Ga", "Ga", "As", "As", "As", "As", "As", "Ga", "Ga", "Ga", "Ga", "Ga", "Sc", "As", "As", "As", "As", "As", "Sc", "As", "Sc", "Sc", "Sc", "Sc", "Sc", "Sc", "Sc", "Sc", "Sc", "Ga", "Ga", "Ga", "Ga", "Ga", "Ga", "Ga", "Ga", "Ga", "Ga", "Sc", "Sc", "Sc", "Sc", "Sc", "Sc", "Sc", "Sc", "Sc", "Sc", "Ga", "Ga", "Ga", "Ga", "Ga"], "cartesian_positions_angstrom": [[-2.032, 9.136, -15.681], [0.376, 5.927, -15.657], [-5.214, 6.732, -15.639], [-0.403, 0.305, -15.66], [-2.816, 3.544, -15.62], [0.805, 8.739, -15.223], [-0.029, 3.107, -15.112], [-5.621, 3.94, -15.137], [-4.833, 9.538, -15.094], [-2.429, 6.353, -15.04], [-1.972, 9.25, -12.895], [-5.388, 6.726, -12.806], [0.379, 5.81, -12.787], [-0.395, 0.395, -12.823], [-2.796, 3.401, -12.688], [0.784, 8.613, -12.65], [-0.063, 3.104, -12.399], [-5.583, 3.956, -12.462], [-4.82, 9.552, -12.329], [-2.301, 6.508, -12.136], [-0.352, 7.888, -10.348], [-1.396, 10.4, -10.347], [-3.785, 8.185, -10.275], [1.526, 5.843, -10.194], [-5.44, 6.016, -10.062], [-2.615, 2.185, -10.11], [-2.79, 5.809, -9.566], [1.972, 8.046, -8.75], [-5.969, 4.069, -8.635], [-5.959, 8.057, -8.53], [-1.961, 3.883, -8.445], [-1.996, 7.95, -8.291], [-8.012, 4.056, -7.244], [-4.031, 3.992, -7.095], [0.046, 4.024, -7.064], [0.138, 8.014, -7.063], [-4.06, 8.082, -6.954], [-4.008, 2.002, -5.663], [-4.025, 6.006, -5.659], [-4.012, 10.13, -5.679], [0.009, 1.99, -5.705], [0.024, 6.015, -5.659], [2.005, 6.015, -4.253], [-2.005, 2.005, -4.253], [-2.005, 6.015, -4.253], [-2.005, 10.024, -4.253], [-6.015, 6.015, -4.253], [2.005, 8.019, -2.835], [-2.005, 4.01, -2.835], [-2.005, 8.019, -2.835], [-6.015, 4.01, -2.835], [2.005, 4.01, -2.835], [-4.01, 8.019, -1.418], [4.01, 8.019, -1.418], [0.0, 4.01, -1.418], [0.0, 8.019, -1.418], [-4.01, 4.01, -1.418], [-4.01, 10.024, 0.0], [0.0, 2.005, 0.0], [0.0, 6.015, 0.0], [-4.01, 2.005, 0.0], [-4.01, 6.015, 0.0], [-2.005, 6.015, 1.418], [-2.005, 10.024, 1.418], [-6.015, 6.015, 1.418], [2.005, 6.015, 1.418], [-2.005, 2.005, 1.418], [-2.005, 8.019, 2.835], [-6.015, 4.01, 2.835], [2.005, 4.01, 2.835], [2.005, 8.019, 2.835], [-2.005, 4.01, 2.835], [0.0, 4.01, 4.253], [0.0, 8.019, 4.253], [-4.01, 4.01, 4.253], [-4.01, 8.019, 4.253], [0.0, 0.0, 4.253], [0.031, 6.019, 5.663], [-3.938, 1.994, 5.659], [-4.036, 6.027, 5.691], [-4.122, 10.018, 5.665], [0.041, 2.007, 5.666], [-2.031, 10.059, 6.885], [-1.984, 6.008, 7.022], [-6.026, 6.073, 7.17], [-1.906, 1.941, 7.133], [1.927, 6.048, 7.244], [-6.079, 3.928, 8.393], [-1.944, 8.111, 8.38], [-1.947, 4.011, 8.486], [1.948, 4.034, 8.667], [2.104, 8.059, 8.746], [-4.042, 3.361, 9.638], [0.026, 8.832, 9.89], [-3.806, 11.034, 9.907], [-4.029, 8.524, 10.036], [-0.039, 4.348, 10.184], [-2.152, 6.364, 10.317], [-4.655, 5.478, 10.772], [-0.386, 7.956, 12.213], [-1.143, 2.425, 12.305], [-2.79, 11.31, 12.379], [2.166, 4.814, 12.485], [-3.968, 2.87, 12.569], [-3.229, 5.666, 12.707], [2.47, 7.638, 12.711], [-3.174, 8.555, 12.778], [-6.471, 6.051, 12.755], [-0.482, 5.117, 12.81], [-0.334, 8.082, 15.024], [-1.154, 2.447, 15.06], [-2.756, 11.287, 15.086], [2.079, 4.86, 15.156], [-3.58, 5.665, 15.245], [-3.965, 2.837, 15.569], [2.447, 7.684, 15.586], [-6.372, 6.059, 15.644], [-3.13, 8.477, 15.651], [-0.74, 5.284, 15.639], [-1.527, 9.664, 17.241], [0.043, 0.859, 17.251], [-2.338, 4.04, 17.256], [-4.764, 7.269, 17.302], [0.855, 6.48, 17.262], [-5.169, 4.44, 17.851], [0.446, 3.66, 17.866], [-1.931, 6.862, 17.87], [-4.346, 10.096, 17.836], [1.262, 9.273, 17.839], [-1.548, 9.67, 20.111], [0.068, 0.857, 20.115], [-2.329, 4.074, 20.134], [-4.766, 7.249, 20.146], [0.841, 6.462, 20.125], [-5.151, 4.454, 20.706], [0.448, 3.658, 20.74], [-1.95, 6.863, 20.713], [-4.346, 10.055, 20.693], [1.264, 9.298, 20.698]]}}, {"contact_face": "(010)", "contact_strains_percent": [3.6, -0.9], "area_angstrom2": 64.3, "formula": "As36Ga47Sc24", "electron_barrier_eV": 0.19, "hole_barrier_eV": 1.04, "interface_energy_J_per_m2": -0.51, "rough_electron_barriers_at_the_semiconductors_upper_and_lower_faces_from_the_field_in_its_middle_eV": [0.6, -0.22], "depth_of_the_deepest_atom_whose_bonding_differs_from_the_bulks_angstrom": 4.3, "k_mesh": [4, 4, 1], "largest_force_eV_per_angstrom": 0.066, "relaxation_settled": true, "thickest_mixed_layer_angstrom": 0.0, "contact_atoms": 40, "contact_atoms_over_3.6_angstrom_from_the_semiconductors": 24, "structure_from_the_learned_potential": {"lattice_angstrom": [[8.019, 0.0, 0.0], [0.0, 8.019, 0.0], [-2.016, 2.018, 36.186]], "species": ["Ga", "Ga", "Ga", "Ga", "Sc", "Sc", "Sc", "Sc", "Sc", "Sc", "Sc", "Sc", "As", "As", "As", "As", "Ga", "Ga", "Ga", "Ga", "As", "As", "As", "As", "Ga", "Ga", "Ga", "Ga", "As", "As", "As", "As", "Ga", "Ga", "Ga", "Ga", "As", "As", "As", "As", "Ga", "Ga", "Ga", "Ga", "As", "As", "As", "As", "Ga", "Ga", "Ga", "Ga", "As", "As", "As", "As", "Ga", "Ga", "Ga", "Ga", "As", "As", "As", "As", "Ga", "Ga", "Ga", "Ga", "As", "As", "As", "As", "Ga", "Ga", "Ga", "As", "As", "As", "As", "Sc", "Sc", "Sc", "Sc", "Sc", "Sc", "Sc", "Sc", "Ga", "Ga", "Ga", "Ga", "Ga", "Ga", "Ga", "Ga", "Sc", "Sc", "Sc", "Sc", "Sc", "Sc", "Sc", "Sc", "Ga", "Ga", "Ga", "Ga"], "cartesian_positions_angstrom": [[6.018, 8.007, -14.907], [6.018, 3.998, -14.907], [2.008, 8.008, -14.904], [2.008, 3.998, -14.904], [4.014, 1.994, -14.353], [8.02, 1.994, -14.353], [8.022, 6.004, -14.353], [4.012, 6.004, -14.352], [6.021, 3.998, -12.137], [6.02, 8.009, -12.137], [2.01, 8.008, -12.134], [2.01, 3.999, -12.134], [4.014, 1.994, -11.606], [8.022, 6.004, -11.606], [8.023, 1.994, -11.606], [4.015, 6.004, -11.606], [2.01, 6.008, -9.966], [2.01, 1.998, -9.965], [6.019, 1.998, -9.965], [6.019, 6.007, -9.964], [2.005, 4.002, -8.554], [2.005, 8.012, -8.554], [6.014, 8.012, -8.553], [6.014, 4.002, -8.553], [8.018, -0.002, -7.098], [4.009, -0.002, -7.098], [8.018, 4.007, -7.098], [4.009, 4.007, -7.097], [4.01, 6.011, -5.707], [4.01, 2.002, -5.707], [8.02, 6.011, -5.707], [8.02, 2.002, -5.707], [6.015, 2.005, -4.253], [6.015, 6.015, -4.253], [2.005, 2.005, -4.253], [2.005, 6.015, -4.253], [6.015, 4.01, -2.835], [6.015, 0.0, -2.835], [2.005, 4.01, -2.835], [2.005, 0.0, -2.835], [0.0, 0.0, -1.418], [0.0, 4.01, -1.418], [4.01, 0.0, -1.418], [4.01, 4.01, -1.418], [0.0, 2.005, 0.0], [0.0, 6.015, 0.0], [4.01, 2.005, 0.0], [4.01, 6.015, 0.0], [2.005, 6.015, 1.418], [2.005, 2.005, 1.418], [6.015, 6.015, 1.418], [6.015, 2.005, 1.418], [2.005, 0.0, 2.835], [2.005, 4.01, 2.835], [6.015, 0.0, 2.835], [6.015, 4.01, 2.835], [4.01, 4.01, 4.253], [4.01, 0.0, 4.253], [8.019, 4.01, 4.253], [8.019, 0.0, 4.253], [4.009, 6.013, 5.719], [4.013, 2.005, 5.647], [8.015, 6.014, 5.678], [8.02, 2.004, 5.675], [2.044, 2.008, 7.083], [5.98, 2.006, 7.089], [6.037, 6.011, 7.134], [1.977, 6.013, 7.128], [1.812, 8.028, 8.591], [6.199, 8.025, 8.598], [1.803, 4.002, 8.596], [6.204, 4.001, 8.604], [8.021, 1.984, 9.087], [4.003, 3.976, 9.542], [4.005, 0.045, 9.549], [4.004, 6.018, 11.271], [4.004, 2.01, 11.279], [-0.002, 6.019, 11.368], [-0.005, 2.009, 11.539], [1.863, 4.061, 11.556], [6.148, 4.066, 11.555], [6.148, 7.974, 11.556], [1.864, 7.976, 11.557], [4.007, 2.004, 13.978], [4.006, 6.014, 13.982], [-0.002, 6.015, 14.046], [-0.004, 2.005, 14.132], [2.013, 4.009, 14.535], [6.0, 4.009, 14.535], [2.013, 8.017, 14.536], [6.0, 8.016, 14.535], [-0.004, -0.007, 16.189], [-0.004, 4.019, 16.189], [4.006, -0.0, 16.17], [4.006, 4.013, 16.169], [6.004, 6.018, 16.775], [5.998, 2.008, 16.777], [2.006, 6.018, 16.776], [2.012, 2.008, 16.777], [-0.008, 0.0, 19.052], [-0.008, 4.011, 19.052], [4.002, 0.0, 19.044], [4.002, 4.011, 19.044], [6.006, 6.014, 19.646], [6.006, 2.005, 19.645], [1.998, 6.014, 19.646], [1.998, 2.005, 19.645]]}, "structure_relaxed_in_r2scan": {"lattice_angstrom": [[8.019, 0.0, 0.0], [0.0, 8.019, 0.0], [-2.013, 2.014, 36.25]], "species": ["Ga", "Ga", "Ga", "Ga", "Sc", "Sc", "Sc", "Sc", "Sc", "Sc", "Sc", "Sc", "As", "As", "As", "As", "Ga", "Ga", "Ga", "Ga", "As", "As", "As", "As", "Ga", "Ga", "Ga", "Ga", "As", "As", "As", "As", "Ga", "Ga", "Ga", "Ga", "As", "As", "As", "As", "Ga", "Ga", "Ga", "Ga", "As", "As", "As", "As", "Ga", "Ga", "Ga", "Ga", "As", "As", "As", "As", "Ga", "Ga", "Ga", "Ga", "As", "As", "As", "As", "Ga", "Ga", "Ga", "Ga", "As", "As", "As", "As", "Ga", "Ga", "Ga", "As", "As", "As", "As", "Sc", "Sc", "Sc", "Sc", "Sc", "Sc", "Sc", "Sc", "Ga", "Ga", "Ga", "Ga", "Ga", "Ga", "Ga", "Ga", "Sc", "Sc", "Sc", "Sc", "Sc", "Sc", "Sc", "Sc", "Ga", "Ga", "Ga", "Ga"], "cartesian_positions_angstrom": [[6.018, 8.01, -14.974], [6.018, 4.001, -14.974], [2.008, 8.01, -14.972], [2.008, 4.001, -14.974], [4.014, 1.995, -14.372], [8.021, 1.995, -14.372], [8.022, 6.007, -14.372], [4.014, 6.007, -14.372], [6.018, 4.002, -12.224], [6.018, 8.012, -12.223], [2.008, 8.012, -12.223], [2.008, 4.002, -12.223], [4.012, 1.998, -11.626], [8.024, 6.008, -11.626], [8.024, 1.998, -11.626], [4.013, 6.008, -11.626], [2.008, 6.01, -9.927], [2.008, 2.001, -9.927], [6.018, 2.001, -9.928], [6.018, 6.01, -9.928], [2.005, 4.006, -8.51], [2.006, 8.016, -8.511], [6.016, 8.016, -8.512], [6.016, 4.006, -8.511], [8.02, -0.002, -7.087], [4.011, -0.002, -7.087], [8.02, 4.007, -7.086], [4.011, 4.007, -7.087], [4.01, 6.013, -5.677], [4.01, 2.003, -5.677], [8.02, 6.013, -5.676], [8.02, 2.003, -5.676], [6.015, 2.005, -4.253], [6.015, 6.015, -4.253], [2.005, 2.005, -4.253], [2.005, 6.015, -4.253], [6.015, 4.01, -2.835], [6.015, 0.0, -2.835], [2.005, 4.01, -2.835], [2.005, 0.0, -2.835], [0.0, 0.0, -1.418], [0.0, 4.01, -1.418], [4.01, 0.0, -1.418], [4.01, 4.01, -1.418], [0.0, 2.005, 0.0], [0.0, 6.015, 0.0], [4.01, 2.005, 0.0], [4.01, 6.015, 0.0], [2.005, 6.015, 1.418], [2.005, 2.005, 1.418], [6.015, 6.015, 1.418], [6.015, 2.005, 1.418], [2.005, 0.0, 2.835], [2.005, 4.01, 2.835], [6.015, 0.0, 2.835], [6.015, 4.01, 2.835], [4.01, 4.01, 4.253], [4.01, 0.0, 4.253], [8.019, 4.01, 4.253], [8.019, 0.0, 4.253], [4.008, 6.015, 5.694], [4.009, 2.005, 5.629], [8.018, 6.015, 5.668], [8.018, 2.005, 5.665], [2.047, 2.007, 7.087], [5.969, 2.007, 7.087], [6.03, 6.014, 7.133], [1.985, 6.015, 7.132], [1.817, 8.022, 8.574], [6.196, 8.023, 8.575], [1.814, 4.009, 8.576], [6.198, 4.008, 8.576], [8.017, 1.999, 9.094], [4.006, 4.008, 9.513], [4.006, 0.009, 9.516], [4.006, 6.017, 11.317], [4.006, 2.007, 11.297], [-0.004, 6.017, 11.393], [-0.003, 2.008, 11.522], [1.88, 4.061, 11.606], [6.132, 4.061, 11.606], [6.132, 7.973, 11.608], [1.88, 7.973, 11.607], [4.006, 2.007, 13.995], [4.006, 6.016, 14.002], [-0.004, 6.016, 14.071], [-0.004, 2.006, 14.13], [2.005, 4.011, 14.528], [6.006, 4.011, 14.528], [2.005, 8.021, 14.529], [6.006, 8.021, 14.529], [-0.004, -0.006, 16.204], [-0.004, 4.018, 16.204], [4.005, 0.001, 16.16], [4.005, 4.011, 16.16], [6.003, 6.016, 16.788], [6.0, 2.006, 16.792], [2.007, 6.016, 16.788], [2.011, 2.006, 16.792], [-0.006, 0.001, 19.089], [-0.006, 4.011, 19.089], [4.004, 0.001, 19.075], [4.004, 4.011, 19.075], [6.006, 6.016, 19.639], [6.007, 2.006, 19.638], [2.002, 6.016, 19.639], [2.001, 2.006, 19.638]]}}, {"contact_face": "(110)", "contact_strains_percent": [3.6, -2.3], "area_angstrom2": 64.3, "formula": "As35Ga50Sc27", "electron_barrier_eV": 0.57, "hole_barrier_eV": 0.66, "interface_energy_J_per_m2": -0.2, "rough_electron_barriers_at_the_semiconductors_upper_and_lower_faces_from_the_field_in_its_middle_eV": [0.26, 0.88], "k_mesh": [6, 2, 1], "largest_force_eV_per_angstrom": 0.099, "relaxation_settled": true, "thickest_mixed_layer_angstrom": 3.3, "contact_atoms": 45, "contact_atoms_over_3.6_angstrom_from_the_semiconductors": 23, "structure_from_the_learned_potential": {"lattice_angstrom": [[4.01, 4.01, 0.0], [-8.019, 8.019, 0.0], [2.233, -2.271, 37.714]], "species": ["Ga", "Ga", "Ga", "Ga", "Ga", "Ga", "Sc", "Sc", "Sc", "Ga", "Sc", "Sc", "As", "As", "As", "Ga", "As", "Sc", "Sc", "Sc", "Ga", "Ga", "As", "As", "As", "As", "Ga", "Ga", "Ga", "Ga", "As", "As", "As", "As", "Ga", "Ga", "Ga", "Ga", "As", "As", "As", "As", "Ga", "Ga", "Ga", "Ga", "As", "As", "As", "As", "Ga", "Ga", "Ga", "Ga", "As", "As", "As", "As", "Ga", "Ga", "Ga", "Ga", "As", "As", "As", "As", "Ga", "Ga", "Ga", "Ga", "As", "As", "As", "As", "Sc", "Sc", "Ga", "Ga", "Ga", "As", "As", "As", "Sc", "Sc", "Ga", "Sc", "Sc", "Sc", "Ga", "Ga", "Ga", "Ga", "Ga", "Ga", "Sc", "Sc", "Sc", "Sc", "Sc", "Sc", "Ga", "Ga", "Ga", "Ga", "Ga", "Ga", "Sc", "Sc", "Sc", "Sc", "Sc", "Sc"], "cartesian_positions_angstrom": [[-2.238, 4.538, -15.966], [0.49, 1.831, -15.805], [-4.886, 7.205, -15.81], [-1.932, 2.013, -15.232], [-4.745, 4.789, -15.228], [-7.313, 7.439, -15.02], [-0.018, 4.228, -14.235], [-5.22, 9.444, -14.145], [-2.547, 6.758, -14.142], [-3.336, 3.408, -13.68], [-5.859, 6.182, -12.817], [-0.568, 0.881, -12.759], [1.374, 2.931, -12.444], [-1.694, 4.988, -12.318], [-3.809, 8.102, -12.236], [0.022, 6.769, -11.365], [-7.39, 7.361, -11.022], [-5.41, 9.592, -10.564], [-0.051, 3.991, -10.438], [-2.864, 6.322, -10.393], [-1.898, 1.916, -10.076], [-5.618, 6.002, -9.793], [1.996, 3.819, -8.651], [-2.071, 4.104, -8.644], [-2.073, 7.974, -8.481], [-5.895, 8.075, -8.426], [-0.02, 4.007, -7.161], [-8.005, 8.022, -7.142], [-0.033, 7.99, -7.118], [-3.976, 8.041, -6.955], [-0.021, 2.01, -5.708], [0.008, 5.996, -5.694], [-4.0, 5.976, -5.65], [-4.009, 10.075, -5.635], [-6.015, 6.015, -4.253], [2.005, 2.005, -4.253], [2.005, 6.015, -4.253], [-2.005, 6.015, -4.253], [-6.015, 8.019, -2.835], [2.005, 4.01, -2.835], [-2.005, 4.01, -2.835], [-2.005, 8.019, -2.835], [-4.01, 4.01, -1.418], [-4.01, 8.019, -1.418], [4.01, 4.01, -1.418], [0.0, 4.01, -1.418], [-4.01, 6.015, 0.0], [-4.01, 10.024, 0.0], [0.0, 2.005, 0.0], [0.0, 6.015, 0.0], [2.005, 6.015, 1.418], [-2.005, 6.015, 1.418], [-6.015, 6.015, 1.418], [2.005, 2.005, 1.418], [-2.005, 4.01, 2.835], [-2.005, 8.019, 2.835], [-6.015, 8.019, 2.835], [2.005, 4.01, 2.835], [4.01, 4.01, 4.253], [0.0, 4.01, 4.253], [0.0, 8.019, 4.253], [-4.01, 8.019, 4.253], [0.016, 2.014, 5.685], [-0.076, 6.021, 5.694], [-4.037, 5.994, 5.645], [-3.965, 10.032, 5.73], [1.98, 5.929, 7.0], [2.024, 2.088, 7.101], [-2.134, 6.108, 7.122], [-1.926, 9.915, 7.175], [-5.927, 8.031, 8.438], [-1.947, 4.036, 8.466], [-1.935, 7.95, 8.772], [1.953, 4.074, 8.777], [0.125, 6.216, 9.495], [-0.23, 2.339, 9.848], [-3.816, 11.197, 9.708], [-4.157, 8.52, 10.104], [-2.16, 5.099, 10.74], [-4.462, 5.72, 11.462], [-2.247, 2.634, 11.636], [-7.157, 8.69, 11.652], [-2.312, 7.731, 12.09], [-5.023, 10.545, 12.188], [-0.002, 4.909, 12.463], [-5.557, 7.292, 13.272], [-0.378, 2.04, 13.483], [-3.039, 4.538, 13.481], [-3.537, 9.322, 14.211], [1.757, 3.993, 14.375], [-0.956, 6.637, 14.374], [-5.988, 9.571, 14.967], [-3.369, 6.899, 15.019], [-0.72, 4.223, 15.156], [-3.942, 11.606, 15.988], [1.338, 6.265, 16.086], [-1.329, 8.944, 16.016], [0.859, 3.008, 17.108], [-1.896, 5.767, 17.141], [-4.515, 8.42, 17.077], [-1.114, 1.086, 18.125], [-3.829, 3.788, 18.14], [-6.457, 6.457, 18.12], [-4.896, 10.671, 18.778], [0.419, 5.325, 18.767], [-2.26, 8.024, 18.784], [-6.828, 8.715, 19.788], [-1.556, 3.408, 19.759], [-4.191, 6.061, 19.825], [1.966, 4.203, 20.87], [-0.75, 6.886, 20.889], [-3.358, 9.513, 20.903]]}, "structure_relaxed_in_r2scan": {"lattice_angstrom": [[4.01, 4.01, 0.0], [-8.019, 8.019, 0.0], [2.239, -2.286, 37.596]], "species": ["Ga", "Ga", "Ga", "Ga", "Ga", "Ga", "Sc", "Sc", "Sc", "Ga", "Sc", "Sc", "As", "As", "As", "Ga", "As", "Sc", "Sc", "Sc", "Ga", "Ga", "As", "As", "As", "As", "Ga", "Ga", "Ga", "Ga", "As", "As", "As", "As", "Ga", "Ga", "Ga", "Ga", "As", "As", "As", "As", "Ga", "Ga", "Ga", "Ga", "As", "As", "As", "As", "Ga", "Ga", "Ga", "Ga", "As", "As", "As", "As", "Ga", "Ga", "Ga", "Ga", "As", "As", "As", "As", "Ga", "Ga", "Ga", "Ga", "As", "As", "As", "As", "Sc", "Sc", "Ga", "Ga", "Ga", "As", "As", "As", "Sc", "Sc", "Ga", "Sc", "Sc", "Sc", "Ga", "Ga", "Ga", "Ga", "Ga", "Ga", "Sc", "Sc", "Sc", "Sc", "Sc", "Sc", "Ga", "Ga", "Ga", "Ga", "Ga", "Ga", "Sc", "Sc", "Sc", "Sc", "Sc", "Sc"], "cartesian_positions_angstrom": [[-2.228, 4.544, -15.938], [0.525, 1.86, -15.791], [-4.857, 7.239, -15.784], [-1.88, 2.046, -15.203], [-4.708, 4.831, -15.19], [-7.264, 7.491, -14.975], [0.036, 4.273, -14.211], [-5.165, 9.489, -14.104], [-2.512, 6.803, -14.112], [-3.358, 3.373, -13.679], [-5.807, 6.185, -12.819], [-0.618, 0.934, -12.69], [1.341, 2.894, -12.435], [-1.706, 4.961, -12.317], [-3.821, 8.09, -12.211], [0.069, 6.705, -11.426], [-7.434, 7.301, -11.064], [-5.455, 9.568, -10.526], [-0.066, 3.978, -10.425], [-2.835, 6.301, -10.386], [-1.849, 1.888, -10.052], [-5.62, 6.036, -9.804], [1.976, 3.808, -8.638], [-2.068, 4.077, -8.62], [-2.077, 8.003, -8.487], [-5.918, 8.076, -8.378], [-0.03, 4.005, -7.143], [-8.015, 8.01, -7.134], [-0.052, 7.995, -7.118], [-3.971, 8.038, -6.958], [-0.023, 2.002, -5.698], [0.003, 5.998, -5.689], [-4.0, 5.976, -5.645], [-4.012, 10.068, -5.626], [-6.015, 6.015, -4.253], [2.005, 2.005, -4.253], [2.005, 6.015, -4.253], [-2.005, 6.015, -4.253], [-6.015, 8.019, -2.835], [2.005, 4.01, -2.835], [-2.005, 4.01, -2.835], [-2.005, 8.019, -2.835], [-4.01, 4.01, -1.418], [-4.01, 8.019, -1.418], [4.01, 4.01, -1.418], [0.0, 4.01, -1.418], [-4.01, 6.015, 0.0], [-4.01, 10.024, 0.0], [0.0, 2.005, 0.0], [0.0, 6.015, 0.0], [2.005, 6.015, 1.418], [-2.005, 6.015, 1.418], [-6.015, 6.015, 1.418], [2.005, 2.005, 1.418], [-2.005, 4.01, 2.835], [-2.005, 8.019, 2.835], [-6.015, 8.019, 2.835], [2.005, 4.01, 2.835], [4.01, 4.01, 4.253], [0.0, 4.01, 4.253], [0.0, 8.019, 4.253], [-4.01, 8.019, 4.253], [-0.007, 2.013, 5.675], [-0.072, 6.031, 5.689], [-4.023, 5.998, 5.633], [-3.976, 10.032, 5.724], [1.975, 5.952, 7.028], [1.991, 2.048, 7.095], [-2.12, 6.115, 7.129], [-1.915, 9.898, 7.154], [-5.915, 8.001, 8.417], [-1.957, 4.045, 8.485], [-1.943, 7.966, 8.761], [1.909, 4.094, 8.706], [0.162, 6.275, 9.62], [-0.17, 2.603, 10.071], [-3.896, 11.303, 9.629], [-4.18, 8.633, 10.071], [-2.16, 5.141, 10.732], [-4.463, 5.721, 11.469], [-2.26, 2.607, 11.792], [-7.165, 8.65, 11.6], [-2.359, 7.749, 11.996], [-5.002, 10.51, 12.196], [0.071, 4.623, 12.304], [-5.585, 7.281, 13.276], [-0.321, 1.934, 13.532], [-3.06, 4.561, 13.472], [-3.514, 9.309, 14.198], [1.788, 3.932, 14.361], [-0.986, 6.616, 14.273], [-5.942, 9.541, 14.969], [-3.366, 6.905, 15.011], [-0.682, 4.226, 15.086], [-3.934, 11.588, 15.986], [1.353, 6.257, 16.015], [-1.299, 8.925, 15.988], [0.853, 2.995, 17.078], [-1.892, 5.731, 17.088], [-4.497, 8.401, 17.1], [-1.121, 1.073, 18.058], [-3.83, 3.755, 18.061], [-6.455, 6.429, 18.068], [-4.877, 10.679, 18.769], [0.433, 5.33, 18.732], [-2.224, 8.008, 18.761], [-6.807, 8.72, 19.696], [-1.535, 3.419, 19.676], [-4.156, 6.054, 19.738], [1.984, 4.212, 20.82], [-0.716, 6.902, 20.871], [-3.32, 9.516, 20.861]]}}], "notes_on_the_results": {"notes": ["at electron barriers under 0.23 eV the Fermi level is inside r²SCAN's own conduction band, whose electrons may hold the barrier up", "in 2 of its 3 cells the two crystals have mixed, so the interface isn't abrupt: the barrier there is that of the mixed layer found, and not of the contact's own crystal and face, and the interface energy includes the heat of that reaction, as far as this thin cell and short search let it go", "the search could add or remove atoms at the chemical potentials given, as if from a reservoir, and the interface energy includes what that gained; had the two crystals been their only source, with pure elements left over, the same cells would give 0.33 J/m², or less if those elements reacted in turn", "the calculated gap is 0.2 to 0.4 eV narrower than the measured one"]}, "run_times": ["structure search with the learned potential PET-MAD, 6 runs (105 to 141 atoms): 435 to 646 s each on 16 vCPUs (AMD EPYC, Intel Xeon).", "r²SCAN relaxation in our DFT code, 3 runs (107 to 139 atoms): 81 to 242 s each on 16 vCPUs (AMD EPYC).", "r²SCAN single point in our DFT code (139 atoms): 745 s on 60 vCPUs (Intel Xeon).", "r²SCAN single point in our DFT code, 2 runs (107 to 112 atoms): 126 to 173 s each on 16 vCPUs (AMD EPYC)."]}